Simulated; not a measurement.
{"formula": "RbI", "space_group": "Fm-3m", "property": "the electronic and static permittivities, Born charges and optical vibrations at Γ", "method": {"name": "the dielectric response, starting from the crystal as relaxed in revPBE", "program": "our DFT code", "run_in": "revPBE", "as_run": ["Our DFT code calculated the response to a field and the vibrations at Γ by perturbation theory in revPBE, for the relaxed crystal."], "by_quantity": ["birefringence: revPBE, of the electrons alone, at long wavelengths; in size", "refractive index: revPBE, of the electrons alone, at long wavelengths"], "in_general": "Perturbation theory gives the electronic permittivity and, except in most magnets, the Born charges. Where it can't take the ground state's functional, another stands in. Harmonic vibrations give the ions' part. Against measurements, r²SCAN's electronic permittivity was typically 5% off (HSE06's 2%), at worst 31% high or 66% low, and the top frequency 3%. Across 120 crystals, r²SCAN's static permittivity was typically 4% off below 20, and 21% above. Our DFT code gives the electrons' response and force constants. A repeat uses VASP. Our own scripts take slopes where runs give only forces or Berry phases, impose symmetry and sum rules, find the modes, and apply Gonze and Lee's formulas."}, "notes": ["Our DFT code calculated the response to a field and the vibrations at Γ by perturbation theory in revPBE, for the relaxed crystal."], "values": {"electronic_permittivity": 2.53, "static_permittivity": 6.8, "refractive_index": 1.592, "birefringence": 0, "lowest_optical_vibration_at_Γ_in_cm⁻¹": 53, "highest_vibration_at_Γ_without_the_longitudinal_shift_in_cm⁻¹": 53, "highest_vibration_at_Γ_with_the_longitudinal_shift_in_cm⁻¹": 87}, "structure": {"cell": {"a": 7.712}, "sites": [["Rb", "4a", 0, 0, 0], ["I", "4b", 0.5, 0.5, 0.5]], "relaxed_in": "revPBE", "starting_structure": "a measured one from the Crystallography Open Database"}, "notes_on_the_results": {"notes": ["Electronic permittivity ε∞, with the ions held: 2.53. Well below the gap and above the vibrations, the mean gives a refractive index of 1.592.", "Born charges in e, as means over directions: Rb +1.20, I −1.20.", "Static permittivity, with the ions free and the cell held: 6.83. The ions' part comes from the vibration at 53 cm⁻¹, whose kinetic energy is 60% Rb and 40% I.", "Optical vibrations at Γ, without the longitudinal shift, in cm⁻¹: 53* (×3). Those marked * are infrared-active. With the field that a long polar wave brings, the highest frequency in any direction is 87 cm⁻¹."]}, "run_times": {"this_calculation": ["Our DFT code, revPBE DFPT Γ-point phonons, permittivity and Born charges with their ground state (2 atoms, 5×5×5 k-mesh, 6×6×6 k-mesh for the field's response in a reduced basis): 31 s on 4 vCPUs (Intel Xeon)."]}}